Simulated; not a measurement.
{"formula": "Sc2RhZn16", "space_group": "R3m", "property": "relaxed structure and formation energy", "method": {"name": "r²SCAN", "program": "dft", "known_error": "On alloys and other crystals with few anions or none in our tests, it missed measured formation enthalpies by 0.05 eV per atom and volumes by 1.5% on average. Its competing phases and elements may have used any of our builds. Put on one zero, their energies agreed within 0.13 meV per atom in nine of ten, but about one magnetic run in fifty ended in another state."}, "notes": ["A learned potential took the relaxation's first steps, and DFT finished it. No distortion of lower symmetry was looked for, except any that an order of spins or orbitals brings, so the crystal may be unstable against one.", "The hull is built from a list of measured and predicted phases of these elements, in the same method. Most of those were relaxed by a learned potential and then loosely by DFT, which in a few left the potential's cell as it was.", "In our tests the cohesive energies of 22 transition metals missed by 0.4 eV per atom on average, and a compound carries its elements' errors in proportion.", "The states at the Fermi level are averaged over about 0.1 eV.", "A label such as Sc1 counts that element's sites, in the structure's order.", "The formation energy is relative to hcp Sc (ferromagnetic in r²SCAN, unlike the real metal; the moments lower that metal by about 40 meV per Sc atom), fcc Rh and hcp Zn.", "Our list of phases has no other structure of this formula, so none was compared."], "values": {"formation_energy_eV_per_atom": -0.256, "energy_above_hull_meV_per_atom": 33, "cohesive_energy_eV_per_atom": 2.21, "band_gap_eV": 0.0, "states_at_fermi_level_per_eV_per_atom": 0.42, "unenhanced_sommerfeld_coefficient_mJ_per_K2_per_mol_of_atoms": 0.99, "density_g_per_cm3": 7.29, "volume_Å3_per_atom": 14.85, "magnetic_order": "none", "dimensions_of_bonding": 3, "is_polar": true, "nearest_neighbours_Å": {"Zn–Zn": 2.49, "Rh–Zn": 2.6, "Sc–Rh": 2.86, "Sc–Zn": 2.99}, "neighbours": {"Sc1": "19 Zn at 2.99 to 3.35 Å", "Sc2": "1 Rh at 2.86 Å and 15 Zn at 3.09 to 3.20 Å", "Rh": "13 Zn at 2.60 to 2.86 Å and 1 Sc at 2.86 Å", "Zn1": "1 Rh at 2.60 Å, 12 Zn (3 at 2.66, 3 at 2.84 and 6 at 2.90 Å) and 1 Sc at 2.99 Å", "Zn2": "8 Zn at 2.49 to 2.69 Å, 1 Rh at 2.77 Å and 2 Sc at 3.09 and 3.11 Å", "Zn3": "9 Zn at 2.49 to 2.66 Å, 1 Rh at 2.65 Å and 2 Sc at 3.20 and 3.35 Å [icosahedron]", "Zn4": "9 Zn at 2.49 to 2.84 Å and 3 Sc (1 at 3.16, 1 at 3.30 and 1 at 3.32 Å) [distorted icosahedron]", "Zn5": "9 Zn at 2.49 to 2.90 Å, 1 Rh at 2.86 Å and 2 Sc at 3.10 Å [distorted icosahedron]"}, "lowest_mixture_of_other_formulas": [{"formula": "Sc2Zn17", "space_group": "R-3m", "share_of_atoms": 0.585, "formation_energy_eV_per_atom": -0.212, "structure_is_by_analogy": true}, {"formula": "ScRhZn4", "space_group": "F-43m", "share_of_atoms": 0.208, "formation_energy_eV_per_atom": -0.537, "structure_is_from": "Alexandria"}, {"formula": "ScRh2Zn20", "space_group": "Fd-3m", "share_of_atoms": 0.207, "formation_energy_eV_per_atom": -0.257, "structure_is_by_analogy": true}], "energy_above_that_mixture_meV_per_atom": 33}, "structure": {"cell": {"a": 8.735, "c": 12.81}, "sites": [["Sc", "3a", 0, 0, 0], ["Sc", "3a", 0, 0, 0.3408], ["Rh", "3a", 0, 0, 0.5636], ["Zn", "3a", 0, 0, 0.7665], ["Zn", "9b", 0.1652, 0.8348, 0.1449], ["Zn", "9b", 0.1654, 0.8346, 0.496], ["Zn", "9b", 0.175, 0.825, 0.8463], ["Zn", "18c", 0.0398, 0.3724, 0.3279]], "relaxed_in": "r²SCAN", "before_relaxation": {"source": "a calculated one from the Alexandria database", "space_group": "R3m", "cell": {"a": 8.848, "c": 13.014}, "sites": [["Sc", "3a", 0, 0, 0], ["Sc", "3a", 0, 0, 0.3428], ["Rh", "3a", 0, 0, 0.5631], ["Zn", "3a", 0, 0, 0.7673], ["Zn", "9b", 0.1656, 0.8344, 0.1433], ["Zn", "9b", 0.1658, 0.8342, 0.4961], ["Zn", "9b", 0.1766, 0.8234, 0.847], ["Zn", "18c", 0.0393, 0.3719, 0.3278]]}}, "notes_on_the_results": {"notes": ["No lower state came from starting with parallel or opposed spins."]}, "run_times": {"relaxation_and_ground_state": ["The learned potential PET-MAD, first guess at the structure, which DFT may not use (19 atoms): 15 s on 4 vCPUs (Intel Xeon).", "r²SCAN single point, 7 runs (19 atoms): from 20 s (112 k-points, light settings) to 41 s (112 k-points, spin-polarised, light settings) on 4 vCPUs, summing to 3.8 min.", "r²SCAN single point, 5 runs: from 27 s (19 atoms, 400 k-points) to 68 s (38 atoms, 56 k-points, spin-polarised, light settings) on 16 vCPUs (Intel Xeon), summing to 3.8 min.", "r²SCAN relaxation (19 atoms, 175 k-points, 5 steps): 30 s on 16 vCPUs (AMD EPYC).", "r²SCAN single point with band energies (19 atoms, 175 k-points, bands at 98 k-points): 26 s on 16 vCPUs (Intel Xeon).", "Together these used 91 vCPU-minutes."]}}